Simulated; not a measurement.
{"formula": "InAs", "space_group": "F-43m", "property": "point defect", "of": {"defect": "Mg on In's site"}, "method": {"name": "r²SCAN+rVV10 supercell at one k-point, searched from several starting structures in PBEsol, corrected for its size, and set against HSE06's band edges, with the energies of the states that are stable or nearly so from a larger supercell of 128 atoms", "program": "VASP 6.6.1, with our DFT code for the band edges and the permittivity, and pydefect 0.10.1 for the correction", "known_error": "Twenty-four acceptors' levels were 0.26 eV from measured ones on average, and mostly too deep; formation energies were 0.5 eV off for Schottky and Frenkel pairs, nearly all in halides, and a like calculation of neutral oxygen vacancies was 0.8 eV off; those tests had no larger supercell, with which 21 acceptors' error fell from 0.22 to 0.16 eV."}, "notes": ["Charges from +1 to −1 were calculated, in a supercell of 54 atoms whose images lie 12.9 Å apart. There, at one mean-value k-point, away from Γ, VASP relaxed six defect structures with PBEsol, and then, with r²SCAN+rVV10, the best at each charge that the defect held. A relaxation stops, often at its first step in the second functional, once it is predicted to gain under 4 meV more in the first or 8 meV in the second, and that gain is counted. One that runs out of steps may have up to 50 meV left. The size correction (after Kumagai and Oba) uses a static permittivity of 14.9, from our DFT code's perturbation theory with r²SCAN. That functional gives this crystal a direct gap of only 0.15 eV, so the permittivity is a rough one, from a coarse k-mesh that avoids the points of high symmetry.", "Only the nearest neighbours are listed, so longer bonds may be left out."], "caution": "The crystal's structure or ground state is in some doubt; see the notes after the results.", "values": {"host_band_gap_eV": 0.43, "stable_charges": [0, -1], "transition_levels": [{"charges": "0/-1", "above_valence_band_eV": 0.02, "below_conduction_band_eV": 0.4, "kind": "shallow acceptor"}], "formation_energy_with_fermi_level_at_valence_band_top_eV": {"0": 0.8, "-1": 0.82}, "formation_energy_with_fermi_level_in_mid_gap_eV": 0.6, "growth_for_these_energies": {"favours_the_defect": "most", "chemical_potentials_from_elements_at_0_K_eV": {"Mg": -1.26, "In": -0.66}, "in_equilibrium_with": ["solid Mg₃As₂ from the Materials Project", "solid MgAs₄ from the Materials Project"]}}, "structure": {"cell": {"a": 6.082}, "sites": [["In", "4a", 0, 0, 0], ["As", "4c", 0.25, 0.25, 0.25]], "relaxed_in": "r²SCAN+rVV10", "starting_structure": "a measured one from the Crystallography Open Database"}, "ground_state": {"method": "r²SCAN+rVV10", "program": "our DFT code", "energy_above_hull_meV_per_atom": 0, "magnetic_order": "none"}, "notes_on_the_results": {"notes": ["Aligned by the mean electrostatic potential, HSE06's valence-band top lies 0.14 eV below r²SCAN+rVV10's, and its conduction-band bottom 0.16 eV above r²SCAN+rVV10's, whose gap is 0.13 eV with the supercell's settings. Unless it is said below, a deep level stays put while those edges move, so its depth changes by that edge's shift.", "With r²SCAN+rVV10, VASP also relaxed the states that are stable or nearly so in a larger supercell, of 128 atoms whose images lie 17.2 Å apart, and corrected them likewise. That changed their energies by 0.00 eV at −1. The results include those changes, while the structures and any other state's energy are the first cell's. Counting from the valence-band top, the first cell alone gave (0/−1) shallow, about 0.023 eV from the valence-band top by a hydrogen-like model.", "The level (0/−1) is shallow: no deeper state of its hole was found by a search that began in PBEsol, and a hydrogen-like model with a calculated band mass of 0.37 free-electron masses binds it by roughly 0.023 eV.", "At a charge of −1, it has 4 As at 2.57 Å, where In had 4 As at 2.63 Å.", "The remaining notes are on the crystal's structure and ground state.", "In r²SCAN+rVV10, a gap as narrow as this crystal's is often half the real one, or less."]}, "run_times": {"this_property": ["Our DFT code, r²SCAN single point, 2 runs (2 atoms): 2 s (6×6×6 k-mesh) and 6 s (9×9×9 k-mesh) on 4 vCPUs (AMD EPYC 9R45).", "Our DFT code, r²SCAN single point with band energies, 4 runs (2 atoms, 7×7×7 k-mesh): from 3 s (bands at 2 k-points) to 5 s (bands at 4 k-points) on 4 vCPUs, summing to 16 s.", "Our DFT code, HSE06 single point with band energies, 2 runs (2 atoms, 7×7×7 k-mesh): 5 s (bands at 1 k-point) and 17 s (bands at 2 k-points) on 16 vCPUs (AMD EPYC).", "Our DFT code, r²SCAN DFPT permittivity and Born charges with their ground state (2 atoms, 5×5×5 k-mesh): 16 s on 4 vCPUs (Intel Xeon Platinum 8488C).", "Our DFT code, r²SCAN DFPT Γ-point phonons with their ground state (2 atoms, 5×5×5 k-mesh): 31 s on 4 vCPUs (Intel Xeon Platinum 8259CL).", "pydefect, finite-size charge corrections, 6 runs: 2 to 3 s each on 4 vCPUs, summing to 14 s.", "Its runs, timed or not, include those on the perfect crystal, and any on an element, but not those behind its hull of competing phases."]}}